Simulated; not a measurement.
{"formula": "Ta2Nb3Fe", "space_group": "Cmmm", "property": "altermagnetism and spin splitting", "method": {"name": "r²SCAN", "program": "dft", "known_error": "Its classing of a given order agreed with a second analysis for all 137 antiferromagnets in our tests, so it is as sure as the calculated order and structure."}, "notes": ["The values leave out spin–orbit coupling.", "The remaining notes are on the crystal's structure and ground state.", "r²SCAN puts the magnetic metals Cr, Fe and Co too low in energy beside many of their compounds, so one that has been made can seem unstable, most of all where that element is among its competing phases.", "r²SCAN can give a metal moments that are too large, or that the real one lacks, and can choose the wrong order."], "structure": {"cell": {"a": 4.666, "b": 13.311, "c": 3.256}, "sites": [["Ta", "4i", 0, 0.3397, 0], ["Nb", "2a", 0, 0, 0], ["Nb", "4j", 0, 0.1641, 0.5], ["Fe", "2c", 0.5, 0, 0.5]], "relaxed_in": "r²SCAN", "starting_structure": "a calculated one from the Alexandria database"}, "values": {"is_altermagnet": false, "largest_spin_moment_within_a_sphere_μB": 2.01}, "ground_state": {"method": "r²SCAN", "program": "dft", "energy_above_hull_meV_per_atom": 74, "magnetic_order": "antiferromagnetic"}, "notes_on_the_results": {"notes": ["In the calculated order, spins are parallel out to 6.51 Å, and opposed in all of the Fe–Fe pairs at 7.05 Å and in all at 7.77 Å. The real crystal's pattern can be another.", "It isn't an altermagnet, since a translation takes one spin's atoms to the other's, which makes the two spins' bands the same at every k-point. None of the orders that were searched is one."]}}